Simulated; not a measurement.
{"material": "amorphous B₅₉N₄₁ at 2.877 g/cm³", "family": "covalent amorphous films", "design": {"base": "B", "second": "N", "second_percent": 41, "third": null, "third_percent": 0, "fourth": null, "fourth_percent": 0, "packing": 85}, "nominal_atomic_percent": {"B": 59.0, "N": 41.0}, "method": "One cell of this glass, which learned potentials quenched from the melt and DFT then relaxed. One cell's values scatter about the glass's. Springs hindered gas molecules from forming while it was hot, and where there is Si they also hinder any O from bonding to C or H. The density is an input. So fast a quench leaves far more dangling bonds than a real film has, and the composition may really crystallise or unmix. VASP then calculated the cells in r²SCAN+rVV10 at one k-point, without spin. A cell counts as relaxed if no force is over 0.15 eV/Å. A learned potential proposes how the ions follow a strain or a field, and directions in which it slides are pinned. That can leave one cell's modulus a fifth too high. The moduli are Voigt's averages, an upper bound. Neighbours are counted within 0.4 Å of the sum of their covalent radii but not across four-membered rings, and their means are over the atoms other than hydrogen. The mean bond length averages each kind of bond's median, and leaves out bonds to hydrogen. The formation energy is from the elements' crystals and molecules, whose runs had their own cutoff and k-meshes, with no correction. The electrons' responses are plain r²SCAN's. The spectrum is of independent electrons on a finer mesh, with the empty bands raised by HSE06's shift. The index is at 633 nm, from ε∞ in a finite field, with that spectrum's dispersion. A defect's absorption can pull a cell's index below √ε∞.", "check_against_measurements": {"summary": "Against measurements on deposited films, at their measured densities, this method's mean error, and its root-mean-square error in a change, were: Young's modulus 15% high and 31% (9 cases, and 4 with no value); index 31% high and 76% (10 cases, and 7 with no value); dielectric constant κ 4% low and 23% (13 cases, and 1 with no value). Over amorphous materials of all sorts, they were 1% high and 2% for 50 bond lengths, and 1% high and 13% for 53 coordination numbers. The index did no better than predicting no change. No formation energy or thermal conductivity was compared.", "properties": {"Young's modulus": {"bar": "missed, with an error in a change of 31%, against a bar of 22% and 143% for predicting no change", "least_change_taken_as_resolved": "37%"}, "dielectric constant κ": {"bar": "missed, with an error in a change of 23%, against a bar of 15% and 40% for predicting no change", "least_change_taken_as_resolved": "27%"}, "mean bond length": {"bar": "missed, with an error in a change of 2.7% among films, against a bar of 2% and 22% for predicting no change", "least_change_taken_as_resolved": "4%"}, "mean coordination number": {"bar": "missed, with an error in a change of 13% (15% among films), against a bar of 10% and 69% for predicting no change", "least_change_taken_as_resolved": "17%"}}, "failed": {"refractive index": "an error in a change of 76%, against a bar of 3.5% and 18% for predicting no change"}}, "atoms_in_the_cell": {"B": 59, "N": 41}, "density_g_per_cm3": 2.877, "youngs_modulus_gpa": 471.283, "mean_coordination": 3.86, "mean_bond_length_angstrom": 1.593, "formation_energy_ev_per_atom": -0.636, "pressure_gpa": 2.095, "bulk_modulus_gpa": 263.795, "shear_modulus_gpa": 196.002, "hse06_gap_between_levels_at_gamma_ev": 1.081, "failures": ["It gave no response to a field. Its ε∞ was very uneven or far too large, as a level in the gap can make it, and is left out."], "structure_from_the_learned_potential": {"cubic_cell_side_angstrom": 8.877, "positions_angstrom": {"B": [[1.743, 6.114, 3.135], [0.492, 8.598, 6.323], [5.059, 2.533, 2.124], [4.238, 7.722, 7.518], [2.213, 6.803, 6.639], [3.167, 8.688, 0.677], [5.782, 4.739, 3.317], [5.741, 4.267, 7.438], [3.597, 0.204, 5.466], [3.841, 4.205, 0.876], [1.271, 7.84, 1.391], [1.007, 3.698, 2.828], [7.489, 3.0, 2.541], [7.422, 8.429, 6.455], [2.58, 8.586, 3.201], [3.9, 1.857, 7.322], [6.538, 6.958, 2.577], [1.797, 4.507, 5.156], [5.896, 0.565, 6.391], [0.292, 4.652, 7.273], [6.72, 4.722, 0.33], [5.664, 1.334, 0.051], [0.822, 3.103, 0.386], [8.297, 5.457, 8.37], [4.013, 3.685, 7.746], [3.162, 5.011, 7.156], [6.815, 6.111, 8.035], [7.626, 8.317, 8.169], [2.598, 1.959, 1.916], [0.849, 0.677, 8.789], [7.309, 0.523, 3.634], [8.32, 8.635, 4.963], [0.07, 6.399, 5.36], [8.841, 7.937, 3.401], [8.388, 3.703, 4.919], [2.639, 0.708, 7.222], [7.166, 3.216, 0.898], [5.549, 0.602, 3.921], [3.488, 3.957, 3.435], [7.782, 3.487, 8.165], [5.242, 3.841, 0.101], [6.422, 6.591, 4.755], [0.802, 2.303, 6.582], [8.252, 5.443, 3.082], [2.36, 5.965, 0.481], [7.453, 1.162, 5.378], [4.072, 6.257, 2.346], [5.641, 3.056, 4.56], [0.118, 5.477, 1.318], [5.117, 6.71, 6.575], [3.851, 6.174, 4.538], [5.473, 7.848, 0.781], [0.604, 1.297, 2.319], [3.496, 2.767, 5.902], [2.027, 1.862, 4.406], [7.449, 6.115, 0.768], [4.932, 0.863, 2.385], [7.436, 0.371, 1.52], [6.906, 2.935, 5.729]], "N": [[1.041, 8.668, 2.595], [4.206, 7.998, 0.022], [8.462, 2.313, 5.508], [0.933, 7.243, 6.213], [6.82, 3.351, 7.077], [3.615, 3.159, 2.036], [3.366, 0.537, 2.007], [4.193, 3.167, 4.697], [8.46, 3.92, 3.423], [1.243, 1.787, 0.888], [4.996, 0.412, 5.217], [0.535, 3.274, 7.771], [1.354, 6.411, 1.547], [6.72, 7.321, 8.862], [6.038, 3.306, 3.108], [2.013, 4.582, 3.599], [7.548, 7.242, 5.426], [2.87, 5.584, 5.714], [2.312, 5.897, 7.896], [5.279, 7.05, 2.017], [2.596, 0.564, 4.462], [5.95, 5.665, 7.003], [2.985, 7.011, 3.381], [1.514, 2.241, 3.081], [3.509, 5.564, 1.154], [4.398, 5.16, 3.416], [1.792, 8.429, 0.214], [5.696, 2.588, 0.718], [0.356, 6.467, 3.784], [5.91, 0.376, 1.164], [5.302, 1.183, 7.547], [7.956, 1.454, 2.569], [8.27, 0.288, 0.203], [7.513, 8.071, 2.619], [1.987, 2.883, 5.593], [3.143, 8.258, 6.691], [5.07, 6.74, 5.124], [1.134, 0.887, 7.117], [0.3, 4.827, 5.727], [6.8, 5.79, 3.515], [0.799, 4.099, 1.36]]}}, "structure_relaxed_by_dft": {"cubic_cell_side_angstrom": 8.877, "positions_angstrom": {"B": [[1.693, 6.164, 3.088], [0.524, 8.631, 6.278], [5.044, 2.566, 2.098], [4.22, 7.689, 7.583], [2.225, 6.875, 6.643], [3.222, 8.707, 0.708], [5.744, 4.786, 3.308], [5.876, 4.356, 7.407], [3.622, 0.17, 5.444], [3.8, 4.258, 0.905], [0.96, 7.959, 1.239], [1.009, 3.725, 2.79], [7.481, 2.993, 2.473], [7.38, 8.378, 6.603], [2.523, 8.603, 3.186], [3.911, 1.894, 7.334], [6.432, 7.045, 2.843], [1.776, 4.534, 5.118], [5.886, 0.491, 6.445], [0.229, 4.616, 7.228], [6.742, 4.63, 0.175], [5.726, 1.351, 0.036], [0.817, 3.078, 0.362], [8.454, 5.614, 8.335], [3.961, 3.689, 7.642], [3.141, 5.047, 7.106], [6.978, 6.132, 7.948], [7.738, 7.972, 8.304], [2.584, 1.972, 1.901], [0.953, 0.617, 8.784], [7.286, 0.547, 3.663], [8.251, 8.627, 5.011], [0.064, 6.432, 5.374], [8.844, 7.957, 3.442], [8.412, 3.716, 4.857], [2.648, 0.726, 7.223], [7.193, 3.1, 0.802], [5.535, 0.609, 3.918], [3.47, 3.994, 3.414], [7.766, 3.172, 8.124], [5.151, 3.837, 8.836], [6.393, 6.392, 5.12], [0.814, 2.312, 6.544], [8.159, 5.478, 3.133], [2.391, 6.123, 0.461], [7.463, 1.206, 5.308], [4.02, 6.302, 2.403], [5.644, 3.041, 4.514], [0.234, 5.467, 1.118], [5.078, 6.671, 6.616], [3.795, 6.195, 4.561], [5.497, 7.827, 0.842], [0.597, 1.298, 2.355], [3.489, 2.788, 5.91], [2.038, 1.873, 4.396], [7.448, 5.93, 0.882], [4.93, 0.904, 2.381], [7.452, 0.294, 1.589], [6.899, 2.861, 5.693]], "N": [[1.027, 8.696, 2.612], [4.258, 7.997, 0.071], [8.477, 2.348, 5.427], [0.939, 7.278, 6.214], [6.847, 3.325, 7.02], [3.604, 3.202, 2.021], [3.38, 0.587, 2.001], [4.209, 3.176, 4.697], [8.439, 3.961, 3.362], [1.24, 1.774, 0.864], [5.016, 0.412, 5.224], [0.483, 3.255, 7.734], [1.278, 6.482, 1.475], [6.682, 7.153, 0.14], [6.031, 3.359, 3.06], [1.985, 4.613, 3.571], [7.541, 7.293, 5.488], [2.813, 5.589, 5.679], [2.399, 5.981, 7.881], [5.252, 7.107, 2.143], [2.602, 0.576, 4.462], [6.181, 5.731, 6.78], [2.922, 7.047, 3.372], [1.52, 2.264, 3.07], [3.476, 5.607, 1.19], [4.366, 5.19, 3.428], [1.918, 8.434, 0.212], [5.655, 2.646, 0.666], [0.314, 6.482, 3.757], [5.99, 0.386, 1.147], [5.287, 1.196, 7.547], [7.954, 1.465, 2.589], [8.535, 8.712, 0.448], [7.465, 8.097, 2.754], [1.987, 2.897, 5.575], [3.168, 8.273, 6.704], [4.971, 6.737, 5.206], [1.131, 0.898, 7.097], [0.259, 4.839, 5.703], [6.751, 5.796, 3.662], [0.837, 4.107, 1.306]]}}, "run_times": ["melt and quenches on learned NEPs in LAMMPS, and an anneal on PET-MAD-S 1.6, 6 runs (100 atoms): 5,444 to 7,251 s each on 4 vCPUs (AMD EPYC).", "r²SCAN+rVV10 relaxation in VASP, 5 runs (100 atoms): 469 to 583 s each on 16 vCPUs (AMD EPYC).", "r²SCAN response to a field in VASP, 3 runs (100 atoms): 608 to 1,284 s each on 16 vCPUs (AMD EPYC).", "r²SCAN+rVV10 force constants in VASP, 2 runs (100 atoms): 398 to 745 s each on 16 vCPUs (AMD EPYC, Intel Xeon).", "r²SCAN+rVV10 elastic constants in VASP, 4 runs (100 atoms): 692 to 1,624 s each on 16 vCPUs (AMD EPYC).", "HSE06 levels in VASP, 3 runs (100 atoms): 52 to 67 s each on 16 vCPUs (AMD EPYC).", "r²SCAN optical spectrum in VASP, 3 runs (100 atoms): 177 to 328 s each on 16 vCPUs (AMD EPYC).", "r²SCAN+rVV10 force constants in VASP, with no result: 412 s on 16 vCPUs (AMD EPYC).", "r²SCAN+rVV10 elastic constants in VASP, with no result: 381 s on 16 vCPUs (AMD EPYC)."]}